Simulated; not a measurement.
{"film": "amorphous In–Ga–Zn oxide (In:Ga:Zn = 2:2:1)", "defect": "one added H", "series": "Added H atoms in amorphous In–Ga–Zn oxide (In:Ga:Zn = 2:2:1), from site to site", "method": "Plane-wave PAW DFT in our DFT code, at the one k-point (¼, ¼, ¼) and at the film's own fixed lattice. r²SCAN found the structures, with the middle of a smooth cutoff at 330 eV in the searches and then at 540 eV. HSE06, DD-PBE0 and HISS are single points at those structures, at 510 eV. DD-PBE0 has 1/ε∞ = 0.278 of exact exchange, by the film's calculated ε∞, and HISS is a double range-separated hybrid. An even number of electrons was relaxed without spin, and then tested for a lower magnetic state in r²SCAN, but in the hybrids only at saddles with a narrow gap. \"HSE06, relaxed\" is no single point, but has each structure converged again in HSE06. At each charge DFT relaxed starting structures about the site, and for a full shell that stayed there a learned potential proposed more. The lowest form at the site was taken, which needn't be the lowest in the cell. Where hops were searched, it then settled, step by step, into any lower minimum that it reaches with its electrons kept, either over less than 0.2 eV or, if that minimum is no hop away, by a way no higher than its lowest hop. Values are for the settled form unless they say otherwise. H was searched throughout one sphere, of radius 3.5 Å about an O, so its forms lie at different places. At +1 it's a hydroxyl. At −1 it was searched as H⁻ on metal, and separately as a hydroxyl beside two electrons that metals trap within 4.2 Å of the H, and a level takes the lower of those in each method unless it says otherwise. That second search mostly began by drawing two metals together as the O between them made way. It had no learned potential, hops or settling, so how fast its form arises is unknown, and charge 0 wasn't started from it. A hop moves an O or H by over 1.5 Å to another site, or changes what an H is bonded to. It keeps any trapped electrons at every minimum and saddle on its way, and in r²SCAN has a barrier back of at least 0.15 eV. Its barrier is r²SCAN's highest saddle over the start, with no zero-point energy or correction for images. Where it has several, those within 0.1 eV of that one were tested too, and some lower ones, as where its prefactor is large. Its rate adds the waiting time over any of them that lengthens the wait by a quarter or more in some method. An untested one may still be the slowest. A rate is along that one way, and counts no time in any minimum but the start. A hop's end may fall further. A single hop may be undone, so these aren't the activation energies of diffusion. Climbing-image nudged elastic bands (NEBs) ran towards the likeliest neighbouring minima. A saddle was sought at each hump, and any that converged was relaxed down both sides, until saddles, or NEBs with no hump, joined the two ends, or a few rounds had run. The lowest hops found are given, with each sort of end in turn. Rates are from harmonic transition-state theory with quantum modes and no thermal expansion, times Skodje and Truhlar's tunnelling factor for a parabolic barrier. A prefactor is one saddle's rate divided by exp(−barrier/kT), so it includes the zero-point energy, which the barrier leaves out. Every method's rate has r²SCAN's prefactor, in which any other mode within 15 cm⁻¹ of zero counts as 15. The modes are the whole cell's, at the lower cutoff. Structures and charges are r²SCAN's. In, Ga and Zn count as bonded to O within 2.65, 2.35 and 2.5 Å, and to H within 2.45, 2.2 and 2.25. A bond to O is broken or made if it passes that by 0.15 Å on both sides. Coordinates are in Å from the O, the vacant site, the H or the middle of two H.", "film's_making": "The film is modelled by 8 cubic, periodic and stoichiometric cells of 168 atoms, with no surface and no hydrogen of their own. A learned potential cooled each from a melt, at 10 K/ps from 1,900 to 700 K, at no pressure. r²SCAN relaxed the cells to zero pressure, though a cube keeps a shear stress of about 1 GPa, and aged them: it put a vacancy (neutral, and +2) or a proton at each O, or a hydride beside each metal atom, relaxed, undid that and relaxed again, and kept any form that was over 0.04 eV lower with no O–O or metal–metal bond. A wider search can still find lower ones. A sputtered or ALD film isn't made so, and its structure may differ.", "known_errors": "At 34 sites r²SCAN's search was repeated with twice the effort and another seed. Of their 50 lowest barriers, 37 stayed within 0.05 eV. The rest moved by a median of 24%, and three several-fold, mostly as the defect began in another form. At the full cutoff and with opposite finite differences, 12 hops' r²SCAN prefactors moved by 0.08 of a decade (root mean square; 20%), but the harmonic approximation itself wasn't tested. Converged again in cells eight times as large, in r²SCAN at the lower cutoff, 61 barriers moved by 0.10 eV (root mean square; 12% of their mean), and most where the defect rearranges the film widely. Nine more had saddles whose filled level lay over r²SCAN's conduction edge or within 0.3 eV of it, and at least four of those ionised. Even with their electrons kept at the defect, the nine fell by 25% on average (17% in HSE06 at those structures), and two by over 75%. At the same structures, 31 r²SCAN barriers differed in VASP by 0.05 eV (root mean square; 6%). Against the RPA at the same structures, 36 barriers of defects with H were on average 12% lower in r²SCAN, and 7 to 8% in HSE06 and DD-PBE0, while HISS's scattered by 12%. For 24 of bare vacancies, the root mean square difference was 5% in HSE06 and DD-PBE0, 10% in r²SCAN and 14% in HISS. ", "lab_check": "We found no measurement of single hops in a film, or of H⁻'s, so only H⁺'s long-range diffusion was tested. For H⁺ in crystalline In₂O₃, HSE06's diffusivity at 450 °C was 6 times the measured one, within our bar of 30 times, but its activation energy was 44% (0.21 eV) too high, which misses our bar of 25%. In amorphous InGaZnO₄, HSE06's diffusivity (a geometric mean of eight cells) was off from four measured ones by a factor of 12 (from the logarithms' root mean square), within the bar of 30, being about 12 times too low at 100 °C and 19 times too high at 400. Its activation energy was 54% (0.44 eV) over the slope through those four, which misses the bar of 25%, and the other methods' were 46 to 68% over. The search was widened after the first comparison, in which HSE06 had a factor of 14 and 61%. The four are from one study, by way of a later paper's figure, of films rich in H whose ratio we took to be 1:1:1, and don't lie on one line: deuterium's slope up to 200 °C is 0.89 eV, and H's from 300 °C is 1.29. In crystalline ZnO, where we set no bar as measured slopes disagree, HSE06's diffusivity at 300 °C was about 85 times two measured ones, which traps may lower. Models of films' anneals and transistors' drift that were built on like calculations have missed their tests against measurements.", "cell": {"atoms": "In28 Ga28 Zn14 O98", "side_Å": 12.92, "film's_density_g/cm³": 5.88}, "site": "cell 1, site 134, an O that was chosen at random, apart from its cell's others", "charges": [{"charge": "+1", "start": {"hydrogen_is": "a hydroxyl", "hydrogen": [{"nearest_O_Å": 0.971, "next_O_Å": 2.17, "between_those_O_Å": 2.78, "nearest_O's_metals": "Zn at 1.99 Å (4 O), In at 2.16 Å (6 O), In at 2.51 Å (6 O)", "Bader_charge_e": 0.58}]}, "search": "18 relaxations at neighbouring places, 38 NEBs and 46 saddles", "hops": [{"hop": "the proton moves to another O", "saddles_on_the_way": 1, "H_moves_Å": [1.74], "film's_change": {"furthest_move": "O by 0.72 Å", "move_over_0.5_Å": "1 O"}, "saddle": {"its_unstable_mode_moves_most": "H", "hydrogen": [{"nearest_O_Å": 1.089, "next_O_Å": 1.39, "between_those_O_Å": 2.43, "nearest_O's_metals": "In at 2.10 Å (7 O), In at 2.13 Å (6 O), In at 2.47 Å (6 O)", "Bader_charge_e": 0.61}], "atoms_within_3.5_Å_of_the_moving_H_xyz": "H 0.00 0.00 0.00; O -0.68 -0.56 0.64; O 0.40 0.66 -1.16; In -1.38 -0.99 -1.29; In -0.53 0.87 2.22; Zn 1.19 2.28 -0.53; O 1.44 1.68 1.47; O 0.51 -2.11 -1.54; Zn 1.92 -1.95 -0.23; O 2.13 -1.19 1.46; O -1.49 2.39 1.14; In 1.39 -0.34 -2.69; O -2.84 0.45 -1.85", "imaginary_wavenumber_cm⁻¹": 120}, "end": {"hydrogen_is": "a hydroxyl", "hydrogen": [{"nearest_O_Å": 0.975, "next_O_Å": 1.94, "between_those_O_Å": 2.84, "nearest_O's_metals": "In at 2.09 Å (7 O), In at 2.19 Å (6 O), In at 2.28 Å (6 O)", "Bader_charge_e": 0.6}]}, "end_over_the_start_eV": {"r²SCAN": 0.25, "HSE06": 0.31, "DD-PBE0": 0.33, "HISS": 0.45, "HSE06, relaxed": 0.29}, "barrier_eV": {"r²SCAN": 0.57, "HSE06": 0.6, "DD-PBE0": 0.62, "HISS": 0.7, "HSE06, relaxed": 0.61}, "barrier's_range_across_methods": {"eV": 0.13, "percent_of_their_mean": 22}, "zero-point_change_eV": -0.11, "rates": {"100 °C": {"prefactor_THz": 140.0, "log10_of_the_rate_per_second": {"r²SCAN": 6.5, "HSE06": 6.0, "DD-PBE0": 5.7, "HISS": 4.7, "HSE06, relaxed": 6.0}, "range_in_decades": 1.8, "H's_rate_over_D's": 2.2}, "250 °C": {"prefactor_THz": 61.0, "log10_of_the_rate_per_second": {"r²SCAN": 8.3, "HSE06": 8.0, "DD-PBE0": 7.8, "HISS": 7.0, "HSE06, relaxed": 7.9}, "range_in_decades": 1.3, "H's_rate_over_D's": 1.8}, "400 °C": {"prefactor_THz": 38.0, "log10_of_the_rate_per_second": {"r²SCAN": 9.3, "HSE06": 9.1, "DD-PBE0": 8.9, "HISS": 8.3, "HSE06, relaxed": 9.0}, "range_in_decades": 1.0, "H's_rate_over_D's": 1.6}}}, {"hop": "the proton moves to another O", "saddles_on_the_way": 1, "H_moves_Å": [2.8], "film's_change": {"furthest_move": "O by 0.66 Å", "move_over_0.5_Å": "1 O"}, "saddle": {"its_unstable_mode_moves_most": "H", "hydrogen": [{"nearest_O_Å": 1.197, "next_O_Å": 1.31, "between_those_O_Å": 2.5, "nearest_O's_metals": "Ga at 1.97 Å (4 O), In at 2.22 Å (6 O), In at 2.31 Å (5 O)", "Bader_charge_e": 0.6}], "atoms_within_3.5_Å_of_the_moving_H_xyz": "H 0.00 0.00 0.00; O -0.42 0.52 0.99; O 0.66 -0.58 -0.98; Zn 2.18 0.56 -0.38; In 0.49 -1.00 2.33; Ga 0.35 2.33 1.10; O 1.27 2.35 -0.51; O -1.90 -1.31 -1.51; Ga -0.68 -0.46 -2.65; O 0.08 -2.61 1.07; In -0.34 -2.65 -0.90; O 2.41 -0.10 1.63; In -2.56 0.04 1.71; O -0.07 1.23 -3.05", "imaginary_wavenumber_cm⁻¹": 1008}, "end": {"hydrogen_is": "a hydroxyl", "hydrogen": [{"nearest_O_Å": 0.975, "next_O_Å": 2.34, "between_those_O_Å": 3.19, "nearest_O's_metals": "Ga at 2.02 Å (4 O), In at 2.29 Å (6 O), In at 2.37 Å (5 O)", "Bader_charge_e": 0.6}]}, "end_over_the_start_eV": {"r²SCAN": 0.25, "HSE06": 0.29, "DD-PBE0": 0.31, "HISS": 0.39, "HSE06, relaxed": 0.28}, "barrier_eV": {"r²SCAN": 0.68, "HSE06": 0.79, "DD-PBE0": 0.84, "HISS": 1.05, "HSE06, relaxed": 0.79}, "barrier's_range_across_methods": {"eV": 0.37, "percent_of_their_mean": 45}, "zero-point_change_eV": -0.18, "rates": {"100 °C": {"prefactor_THz": 5900.0, "log10_of_the_rate_per_second": {"r²SCAN": 6.6, "HSE06": 5.1, "DD-PBE0": 4.4, "HISS": 1.6, "HSE06, relaxed": 5.2}, "range_in_decades": 5.0, "H's_rate_over_D's": 5.4}, "250 °C": {"prefactor_THz": 1200.0, "log10_of_the_rate_per_second": {"r²SCAN": 8.5, "HSE06": 7.4, "DD-PBE0": 6.9, "HISS": 5.0, "HSE06, relaxed": 7.5}, "range_in_decades": 3.6, "H's_rate_over_D's": 3.2}, "400 °C": {"prefactor_THz": 520.0, "log10_of_the_rate_per_second": {"r²SCAN": 9.7, "HSE06": 8.8, "DD-PBE0": 8.4, "HISS": 6.9, "HSE06, relaxed": 8.8}, "range_in_decades": 2.8, "H's_rate_over_D's": 2.5}}}, {"hop": "the proton moves to another O", "saddles_on_the_way": 1, "H_moves_Å": [3.69], "film's_change": {"furthest_move": "O by 0.72 Å", "move_over_0.5_Å": "1 O", "bonds_broken": "1 In–O"}, "saddle": {"its_unstable_mode_moves_most": "H", "hydrogen": [{"nearest_O_Å": 1.081, "next_O_Å": 1.53, "between_those_O_Å": 2.55, "nearest_O's_metals": "Ga at 1.90 Å (4 O), Ga at 2.00 Å (4 O), In at 2.37 Å (5 O)", "Bader_charge_e": 0.63}], "atoms_within_3.5_Å_of_the_moving_H_xyz": "H 0.00 0.00 0.00; O -0.53 0.47 -0.81; O 0.63 -1.21 0.71; Ga -1.36 -1.21 -1.15; O 0.68 1.76 1.52; Zn 1.69 0.02 1.78; In 1.17 0.52 -2.45; Ga -1.62 2.15 -0.80; O -0.16 -2.54 -1.48; O -2.34 -1.84 0.29; Ga 1.24 2.84 0.12; O 2.49 -0.86 -1.67; O 2.19 1.90 -1.16; In 1.86 -2.51 -0.51; In -0.74 -3.01 1.05; O -1.02 0.12 3.34", "imaginary_wavenumber_cm⁻¹": 384}, "end": {"hydrogen_is": "a hydroxyl", "hydrogen": [{"nearest_O_Å": 1.025, "next_O_Å": 1.62, "between_those_O_Å": 2.6, "nearest_O's_metals": "Ga at 1.92 Å (5 O), Ga at 1.94 Å (4 O), In at 2.50 Å (5 O)", "Bader_charge_e": 0.64}]}, "end_over_the_start_eV": {"r²SCAN": 0.84, "HSE06": 0.87, "DD-PBE0": 0.9, "HISS": 1.03, "HSE06, relaxed": 0.87}, "barrier_eV": {"r²SCAN": 1.06, "HSE06": 1.1, "DD-PBE0": 1.13, "HISS": 1.21, "HSE06, relaxed": 1.1}, "barrier's_range_across_methods": {"eV": 0.15, "percent_of_their_mean": 13}, "zero-point_change_eV": -0.1, "rates": {"100 °C": {"prefactor_THz": 140.0, "log10_of_the_rate_per_second": {"r²SCAN": -0.2, "HSE06": -0.7, "DD-PBE0": -1.1, "HISS": -2.2, "HSE06, relaxed": -0.7}, "range_in_decades": 2.0, "H's_rate_over_D's": 2.5}, "250 °C": {"prefactor_THz": 63.0, "log10_of_the_rate_per_second": {"r²SCAN": 3.6, "HSE06": 3.2, "DD-PBE0": 2.9, "HISS": 2.1, "HSE06, relaxed": 3.2}, "range_in_decades": 1.5, "H's_rate_over_D's": 2.0}, "400 °C": {"prefactor_THz": 41.0, "log10_of_the_rate_per_second": {"r²SCAN": 5.7, "HSE06": 5.4, "DD-PBE0": 5.2, "HISS": 4.5, "HSE06, relaxed": 5.4}, "range_in_decades": 1.1, "H's_rate_over_D's": 1.7}}}]}, {"charge": "−1", "start": {"hydrogen_is": "H on metal", "hydrogen": [{"nearest_O_Å": 2.275, "its_metals": "In at 1.76 Å (4 O), In at 2.02 Å (6 O)", "Bader_charge_e": -0.41}]}, "search": "22 relaxations at neighbouring places, 11 NEBs and 21 saddles", "ionising": "It can give electrons to the conduction band, as it becomes a hydroxyl. In r²SCAN the lowest such way found has its top 0.51 eV over the start. That is only an upper bound, and has no rate, since the band lies well over its true edge at this k-point. That way is lower than any hop that was found at this charge, so in r²SCAN it would probably ionise first.", "hops": [{"hop": "H moves among the metals", "saddles_on_the_way": 1, "H_moves_Å": [3.4], "film's_change": {"furthest_move": "O by 1.23 Å", "move_over_0.5_Å": "2 O", "bonds_broken": "1 In–O"}, "saddle": {"its_unstable_mode_moves_most": "H", "hydrogen": [{"nearest_O_Å": 1.93, "its_metals": "In at 1.71 Å (4 O)", "Bader_charge_e": -0.31}], "atoms_within_3.5_Å_of_the_moving_H_xyz": "H 0.00 0.00 0.00; In -0.19 0.98 1.39; O 0.26 -1.47 -1.22; In -1.04 -2.21 0.27; O -0.54 -1.14 2.21; O 0.81 2.53 0.17; In -0.76 -0.23 -2.72; O -1.79 2.21 0.68; Ga 2.11 -1.51 -1.37; O 0.85 1.11 -2.67; O -2.55 0.46 -1.89; O 3.09 0.03 -0.92; In 2.17 2.08 -1.32; Ga -3.01 1.30 -0.30; O 2.27 -0.73 2.51"}, "end": {"hydrogen_is": "H on metal", "hydrogen": [{"nearest_O_Å": 2.399, "its_metals": "In at 1.91 Å (4 O), In at 2.00 Å (5 O)", "Bader_charge_e": -0.48}]}, "end_over_the_start_eV": {"r²SCAN": -0.18, "HSE06": -0.34, "DD-PBE0": -0.37, "HISS": -0.47, "HSE06, relaxed": -0.33}, "barrier_eV": {"r²SCAN": 0.78, "HSE06": 0.69, "DD-PBE0": 0.68, "HISS": 0.67, "HSE06, relaxed": 0.68}, "barrier's_range_across_methods": {"eV": 0.1, "percent_of_their_mean": 15}, "notes": ["It has no rates, as the start or the saddle has another imaginary mode, or the saddle none."]}, {"hop": "from H on metal to a hydroxyl", "saddles_on_the_way": 1, "H_moves_Å": [4.51], "film's_change": {"furthest_move": "O by 2.02 Å", "move_over_0.5_Å": "4 O", "bonds_broken": "2 In–O"}, "saddle": {"its_unstable_mode_moves_most": "H", "hydrogen": [{"nearest_O_Å": 1.458, "its_metals": "In at 1.76 Å (3 O)", "Bader_charge_e": -0.04}], "atoms_within_3.5_Å_of_the_moving_H_xyz": "H 0.00 0.00 0.00; O -0.16 1.30 -0.64; In -1.25 -0.67 1.05; In 0.76 2.14 1.19; In 1.12 0.85 -2.15; O 2.41 0.77 0.63; O -2.68 0.61 -0.03; O 1.91 -1.27 -1.54; O -1.37 1.11 2.33; In 2.53 -1.39 0.57; O -1.04 -2.34 -1.49; O 1.12 -2.19 1.96; In -2.04 2.50 -0.82; Ga 0.76 -2.73 -1.83; O -0.23 -0.22 -3.39", "imaginary_wavenumber_cm⁻¹": 1135}, "end": {"hydrogen_is": "a hydroxyl", "hydrogen": [{"nearest_O_Å": 0.963, "next_O_Å": 2.36, "between_those_O_Å": 2.7, "nearest_O's_metals": "In at 2.14 Å (6 O), In at 2.15 Å (5 O)", "Bader_charge_e": 0.56}], "trapped_electrons": {"of_the_highest_filled_level": "In with 3 O has 28% (and gains 0.86 e), In with 5 O has 8% (and gains 0.17 e)", "closest_of_those_metals": "In–In at 3.19 Å, against 3.80 in the perfect film"}}, "end_over_the_start_eV": {"r²SCAN": -0.67, "HSE06": -0.82, "DD-PBE0": -0.8, "HISS": -0.75, "HSE06, relaxed": -0.81}, "barrier_eV": {"r²SCAN": 1.19, "HSE06": 1.22, "DD-PBE0": 1.26, "HISS": 1.46, "HSE06, relaxed": 1.22}, "barrier's_range_across_methods": {"eV": 0.27, "percent_of_their_mean": 21}, "zero-point_change_eV": -0.07, "rates": {"100 °C": {"prefactor_THz": 260.0, "log10_of_the_rate_per_second": {"HSE06": -2.0, "DD-PBE0": -2.6, "HISS": -5.3, "HSE06, relaxed": -2.1}, "range_in_decades": 3.2, "H's_rate_over_D's": 2.9}, "250 °C": {"prefactor_THz": 110.0, "log10_of_the_rate_per_second": {"HSE06": 2.3, "DD-PBE0": 1.9, "HISS": 0.0, "HSE06, relaxed": 2.3}, "range_in_decades": 2.3, "H's_rate_over_D's": 2.0}, "400 °C": {"prefactor_THz": 79.0, "log10_of_the_rate_per_second": {"HSE06": 4.8, "DD-PBE0": 4.4, "HISS": 3.0, "HSE06, relaxed": 4.7}, "range_in_decades": 1.8, "H's_rate_over_D's": 1.7}}, "notes": ["At the saddle, in r²SCAN, the highest filled level lies over the conduction edge or within 0.3 eV of it, so in a larger cell the band may take its electrons."]}]}], "note_on_the_runs": "A run of rough relaxations has up to four, with the time of all and the steps of the longest.", "run_times": ["rough r²SCAN relaxations of a search, in our DFT code, 11 runs (169 atoms): 144 to 517 s each on 8 vCPUs (AMD EPYC, Intel Xeon).", "rough r²SCAN bands, with their saddles and descents, in our DFT code, 49 runs (169 atoms): 150 to 2,567 s each on 8 vCPUs (AMD EPYC, Intel Xeon).", "r²SCAN saddle search and single point, in our DFT code, 6 runs (169 atoms): 258 to 408 s each on 8 vCPUs (AMD EPYC, Intel Xeon).", "single points in HSE06, DD-PBE0, HISS, with the search for lower states, in our DFT code, 9 runs (169 atoms): 42 to 110 s each on one H200.", "HSE06 saddle search and single point, in our DFT code, 5 runs (169 atoms): 27 to 46 s each on one H200.", "r²SCAN relaxation and single point, in our DFT code, 5 runs (169 atoms): 178 to 306 s each on 8 vCPUs (AMD EPYC, Intel Xeon).", "HSE06 relaxation and single point, in our DFT code, 5 runs (169 atoms): 24 to 51 s each on one H200.", "the whole cell's rough r²SCAN force constants, by finite differences, in our DFT code, 7 runs (169 atoms): 170 to 193 s each on one H200.", "single points in HSE06, DD-PBE0, HISS, with the search for lower states, in our DFT code (169 atoms): 58 s on one H100."]}